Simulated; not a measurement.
{"formula": "Ba3AgNbS6", "space_group": "R-3c", "property": "electric field gradients and quadrupole couplings", "method": {"name": "r²SCAN+rVV10", "program": "dft", "known_error": "In our tests on 74 crystals, 83 quadrupole couplings of various elements lay typically 10% from the measured ones, and within 25% four times in five, though small ones can be far off."}, "notes": ["The gradients are for atoms at rest. Vzz is the tensor's principal value of largest size. A coupling is the size of eQVzz/h, for the isotope's tabulated quadrupole moment Q (Stone, IAEA, INDC(NDS)-0833, 2021).", "The remaining notes are on the crystal's structure and ground state.", "r²SCAN+rVV10 puts Cu's and Ag's filled d levels too high, so such a compound's gap is typically 0.6 to 1.1 eV too narrow, and can close."], "values": {"sites": {"Ag": {"Vzz_1e21_V_per_m2": -2.16, "asymmetry": 0.0}, "Ba": {"Vzz_1e21_V_per_m2": -6.35, "asymmetry": 0.68, "isotope": "137Ba", "quadrupole_coupling_size_MHz": 36.2, "highest_NQR_line_MHz": 19.4}, "Nb": {"Vzz_1e21_V_per_m2": 0.9, "asymmetry": 0.0, "Vzz_axis": "along c", "isotope": "93Nb", "quadrupole_coupling_size_MHz": 7.0, "highest_NQR_line_MHz": 1.17}, "S": {"Vzz_1e21_V_per_m2": -1.85, "asymmetry": 0.28, "isotope": "33S", "quadrupole_coupling_size_MHz": 3.11, "highest_NQR_line_MHz": 1.57}}}, "structure": {"cell": {"a": 11.91, "c": 13.754}, "sites": [["Ag", "6a", 0, 0, 0.25], ["Ba", "18e", 0.3728, 0, 0.25], ["Nb", "6b", 0, 0, 0], ["S", "36f", 0.025, 0.179, 0.3937]], "relaxed_in": "r²SCAN+rVV10", "starting_structure": "a guess, made by putting other elements into another crystal's structure, and relaxing or resizing it with learned potentials"}, "ground_state": {"method": "r²SCAN+rVV10", "program": "dft", "energy_above_hull_meV_per_atom": 0, "magnetic_order": "none"}, "notes_on_the_results": {"notes": ["By Löwdin's projections, Nb's d orbitals hold 3.68 electrons, and dxy + dx²−y² − (dxz + dyz)/2 − dz² is +0.05, with z along the axis of Vzz. These counts move charge from anions to cations, so they compare only between sites with like neighbours, and to about 0.03 electron. A positive imbalance makes Vzz more positive, but uneven p orbitals, which aren't counted, often outweigh it."]}, "run_times": {"this_property": ["r²SCAN+rVV10 single point with electric field gradients (22 atoms, 108 k-points): 13 s on 16 vCPUs (AMD EPYC).", "r²SCAN+rVV10 single point (22 atoms, 108 k-points): 20 s on 16 vCPUs (AMD EPYC).", "Together these used 8.8 vCPU-minutes."]}}